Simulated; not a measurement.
{"formula": "LaHgTc2O8", "space_group": "P-3m1", "property": "lattice thermal conductivity", "of": {"temperature_K": 300}, "method": {"name": "harmonic phonons by finite displacements in r²SCAN+rVV10", "program": "Our DFT code for the forces and phonopy 4.13 for the interpolation, with our own scripts for the force constants and sums", "known_error": "In our tests of r²SCAN, 11 of 136 crystals with a measured structure had an imaginary mode, and in 7 crystals whose lowest mode was at 20i to 73i cm⁻¹, VASP's lay within 9 cm⁻¹ of it."}, "notes": ["The electrons are smeared by 0.15 eV, which weakens any anomaly that comes from the Fermi surface.", "The k-points can move a metal's low modes far: in our tests a denser mesh raised one by half in one metal, and made a large imaginary one real in another.", "The spectrum is that of this magnetic state, and weak moments that the real metal lacks could hide an instability.", "The values leave out spin–orbit coupling.", "The remaining notes are on the crystal's structure and ground state.", "Without a U, r²SCAN+rVV10 can turn an insulating oxide or halide with moments into a metal.", "r²SCAN+rVV10 can give a metal moments that are too large, or that the real one lacks, and can choose the wrong order."], "caution": "The crystal's structure or ground state is in some doubt; see the notes after the results.", "structure": {"cell": {"a": 6.416, "c": 7.077}, "sites": [["La", "1a", 0, 0, 0], ["Hg", "1b", 0, 0, 0.5], ["Tc", "2d", "1/3", "2/3", 0.2578], ["O", "2d", "1/3", "2/3", 0.4974], ["O", "6i", 0.1858, 0.8142, 0.1722]], "relaxed_in": "r²SCAN+rVV10", "starting_structure": "a calculated one from the Alexandria database"}, "values": {"conductivity_W_per_m_K": null}, "ground_state": {"method": "r²SCAN+rVV10", "program": "our DFT code", "energy_above_hull_meV_per_atom": 138, "magnetic_order": "ferromagnetic"}, "notes_on_the_results": {"notes": ["No conductivity was calculated, since the Boltzmann equation needs every phonon to be real.", "There are imaginary modes at 2 of the 4 wavevectors that were calculated. The lowest calculated mode is 23i cm⁻¹ at M. It has 30% of its kinetic energy on Tc, 28% on La, 23% on O and 19% on Hg. O moves furthest. So in r²SCAN the crystal would distort at 0 K, but that functional can invent such a mode in a magnetic metal. In our test it gave a stable ferromagnet (hcp Co) a mode of about 250i cm⁻¹ in two codes, where PBEsol has a real one at 266 cm⁻¹. The interpolation between the waves goes down to 37i cm⁻¹, which may be its own error.", "The remaining notes are on the crystal's structure and ground state.", "The crystal's strongest bonds, judged by their lengths, formed layers before its relaxation, and now form a three-dimensional network.", "The Tc ions lie on a symmetry axis and, by a rough count from the net moment, may have their d level partly filled. Uniform strains that split it led to no clearly lower state, but no run started from a Jahn–Teller distortion that alternates from ion to ion. So r²SCAN+rVV10 could have missed a gap that needs such a distortion, or an order of the orbitals or charges.", "The ground state's Fermi level lies about 0.4 eV above a gap of about 1.6 eV, with 1 electron between them for every 12 atoms."]}, "run_times": {"this_property": ["Our DFT code, r²SCAN+rVV10 single point, 73 runs (spin-polarised): from 38 s (12 atoms, 800 k-points) to 23 min (24 atoms, 400 k-points) on 16 vCPUs, summing to 4.6 h.", "phonopy, phonon spectrum and thermal properties from given force constants (12 atoms): 2 s on 4 vCPUs (AMD EPYC).", "phonopy, phonon density of states from given force constants (12 atoms): 2 s on 4 vCPUs (AMD EPYC).", "Together these used 73 vCPU-hours."]}}